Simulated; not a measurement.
{"formula": "Ba4In2Te2Se5", "space_group": "P4/mbm", "property": "point defect", "of": {"defect": "Ni on In's site"}, "method": {"name": "HSE06 supercell at one k-point, with the atoms held where r²SCAN+rVV10 left them after a search in PBEsol, and corrected for its size", "program": "VASP 6.6.1, with our DFT code for the band gap and the permittivities, and pydefect 0.10.1 for the correction", "known_error": "Twelve levels of V to Ni in five semiconductors, none an oxide or halide, lay 0.2 eV too near the valence band on average and up to 0.75."}, "notes": ["Charges from +3 to −3 were calculated, in a supercell of 52 atoms whose images lie 12.2 Å apart. There, at one mean-value k-point, away from Γ, VASP relaxed 38 defect structures with PBEsol, and then, with r²SCAN+rVV10, the best at each charge that the defect held. A relaxation stops, often at its first step in the second functional, once it is predicted to gain under 4 meV more in the first or 8 meV in the second, and that gain is counted. One that runs out of steps may have up to 50 meV left. The size correction (after Kumagai and Oba) uses a static permittivity of 13.3 to 14.2 by axis.", "The remaining notes are on the crystal's structure and ground state.", "The gap in r²SCAN+rVV10 is typically 20 to 30% too narrow, by our tests.", "With spin–orbit coupling a gap in r²SCAN+rVV10 is usually too narrow, so it needn't be nearer the real one than the gap without."], "caution": "Some of these results are doubtful; see the notes after them.", "values": {"stable_charges": null, "transition_levels": null}, "structure": {"cell": {"a": 8.605, "c": 11.338}, "sites": [["Ba", "4e", 0, 0, 0.2867], ["Ba", "4g", 0.155, 0.655, 0], ["In", "4f", 0, 0.5, 0.345], ["Te", "4h", 0.1815, 0.6815, 0.5], ["Se", "2a", 0, 0, 0], ["Se", "8k", 0.3408, 0.8408, 0.1977]], "relaxed_in": "r²SCAN+rVV10", "starting_structure": "a calculated one from the Materials Project"}, "ground_state": {"method": "r²SCAN+rVV10", "program": "our DFT code", "energy_above_hull_meV_per_atom": 0, "magnetic_order": "none"}, "notes_on_the_results": {"notes": ["VASP then ran HSE06 on seven of the defect's structures and on the perfect cell, with the atoms held. Those are the states that were stable in r²SCAN or might become so, with any other spin that lay lowest in PBEsol but that neither of the two could hold, and the hybrid hasn't tested any other charge. The valence-band top is the perfect cell's highest level, moved by r²SCAN's step from its k-point to the true top, and the gap of 2.7 eV is HSE06's by our DFT code. These values leave out spin–orbit coupling, which narrows the ground state's gap by 0.14 eV.", "Its levels in HSE06 aren't settled, since not every run finished soundly.", "Counting from the valence-band top, the study from r²SCAN+rVV10's energies, in the same gap, has (+1/0) at 0.18 eV; (0/−1) at 0.84 eV; (−1/−2) at 2.18 eV.", "These further numbers aren't settled. By HSE06's own states, at +1, 0, −1, −2 and −3, (0/−1) lies 0.46 eV above the valence-band top, (−1/−2) lies 0.57 eV below the conduction-band bottom and (−2/−3) lies 0.87 eV inside the conduction band.", "The remaining notes are on the crystal's structure and ground state.", "The ground state's band edges weren't searched for again with spin–orbit coupling, so its gap with that may be too wide."]}, "run_times": {"this_property": ["Our DFT code, r²SCAN single point, 2 runs (26 atoms): 15 s (18 k-points) and 37 s (54 k-points) on 4 vCPUs (Intel Xeon 6975P-C).", "Our DFT code, r²SCAN single point with band energies, 3 runs (26 atoms, 18 k-points): from 27 s (bands at 4 k-points) to 97 s (bands at 16 k-points) on 4 vCPUs, summing to 2.8 min.", "Our DFT code, r²SCAN single point with band energies (26 atoms, 18 k-points, bands at 25 k-points): 4 s on one H100 GPU.", "Our DFT code, HSE06 single point with band energies (26 atoms, 18 k-points, bands at 3 k-points): 3.9 min on 32 vCPUs (AMD EPYC).", "Our DFT code, r²SCAN single point with band energies (26 atoms, 32 k-points, bands at 4 k-points): 33 s on 4 vCPUs (Intel Xeon 6975P-C).", "Our DFT code, r²SCAN DFPT Γ-point phonons, permittivity and Born charges with their ground state (26 atoms, 36 k-points, further k-points of its own for the field's response): 2.1 min on 16 vCPUs (AMD EPYC).", "pydefect, finite-size charge corrections, 56 runs: 2 to 3 s each on 4 vCPUs, summing to 1.9 min.", "Its runs, timed or not, include those on the perfect crystal, and the semilocal search for the defect's structures."]}}